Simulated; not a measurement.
{"material": "amorphous SiO₂/largely crystalline HfO₂ with an oxide layer of 75% Sr and 25% Lu", "family": "dipole layers between amorphous silica and largely crystalline hafnia", "design": {"dopant": "Sr", "codopant": "Lu", "share": 25}, "added_cations_1e14_per_cm2": {"Lu": 1.81, "Sr": 5.44}, "method": "Learned potentials made this structure. NEP89 quenched the two films, and PET-MAD relaxed them, and then, with every mass set to 25 u, melted the middle of the stack at 5000 K, held it at 3200 K for 4.5 ps, cooled it to 1400 K in 9 ps and then to 100 K, and relaxed it. r²SCAN at 500 eV (PAW, Γ point, dipole correction) then relaxed it for up to 12 steps, towards 0.12 eV/Å. Atoms tagged 0 stayed where the potentials put them, and those tagged 2 moved as one body. The undoped stacks' and crystalline oxides' values were calculated beforehand in the DFT code, with the same PAW files. A threshold shift is the vacuum step of a blank, which is the same stack with a layer of HfO₂, less this stack's.", "check_against_measurements": "This method missed its check: for six elements, differences between mean shifts were 0.32 V off, where 0.25 was allowed and predicting no change gives 0.44. That supports a large change's direction, and not its size. The other quantities are unchecked. No measured shift was compared for Lu. Measured with Sr alone, in other stacks: the most negative of five caps of unknown dose (Kirsch et al., Applied Physics Letters, 2008), whose shifts were 0.25 to 0.6 V in size (Sivasubramani et al., VLSI Symposium 2007).", "limits": "There is no silicon channel, gate metal or fixed charge, and the layer was put at the interface by hand. The potentials have no explicit long-range electrostatics. PET-MAD's energies favour large dipoles more than r²SCAN's do, so it probably exaggerates differences between layers. The slab's free faces can set its gap. The melt's height is fixed by an assumed volume for each oxide, which the added thickness mostly repeats.", "note": "This is one small glass. Its step scatters from glass to glass by 0.6 to 1.2 V, depending on the layer, so only the mean of many is a prediction. A state's shares are as the DFT code divides it among the atoms, and another division would give other shares.", "zero_of_the_shifts": "The blank only adds HfO₂ to HfO₂, which should shift nothing, yet its vacuum step lies 0.26 ± 0.05 V from that of the stack with no layer, for an unknown cause. So the zero of these shifts is unsure by about that much, and those from the blank were mostly more negative than the measured ones.", "threshold_shift_of_all_cells_V": {"mean": -1.041, "standard_error": 0.085, "cells": 128, "mean_from_the_stack_with_no_layer": -0.776}, "r2SCAN": {"vacuum_step_hafnia_less_silica_eV": -0.771, "slab_gap_eV": 3.663, "highest_filled_state_shares": {"O": 0.94, "Si": 0.03, "Hf": 0.0, "Lu": 0.0, "Sr": 0.03}, "lowest_empty_state_shares": {"O": 0.46, "Si": 0.0, "Hf": 0.54, "Lu": 0.0, "Sr": 0.0}, "threshold_shift_V": -0.856, "largest_force_left_eV_per_angstrom": 0.072, "dopants": {"Lu": {"effective_coordination_number": 5.26, "oxygen_bond_angstrom": 2.224, "share_of_its_oxygens_on_Si": 0.64, "share_of_its_oxygens_on_Hf": 0.45}, "Sr": {"effective_coordination_number": 5.8, "oxygen_bond_angstrom": 2.537, "share_of_its_oxygens_on_Si": 0.7, "share_of_its_oxygens_on_Hf": 0.41}}, "Si_O_Si_bridges": 39, "oxygens_on_one_Si": 18, "O_O_bonds": 0}, "structure_from_the_learned_potentials": {"cell_angstrom": [10.5, 10.5, 29.0], "elements": "O O O Si O Si Si Si O O O O O O Si O Si Si O O O O O O Si O Si O O Si Si Si O Si O O O Si Si O O O O O O O O Si O O O Si O Si O O O O O O Si O Si O Si O Si O Si O Si O O O O O O O Hf O O O O O O Hf Hf Hf O Hf O Hf O O Hf O O O O O O O O O O Hf O O Hf O O O O Hf O Hf Hf O O O O Hf O Hf O O Hf O O O Hf Hf O O Hf Hf Hf Hf O Hf Hf O O Hf Lu O Sr Sr Sr Sr O O Lu O Sr O O O Sr O O", "tags": "10100011111111100111100011000101010111110011101110101110000000100111000011211211212212221111122212121121122211221111222221211221111121222221222111111111111111111", "positions_angstrom": [[10.173, 6.926, 14.982], [4.009, 0.845, 5.734], [3.203, 5.505, 16.193], [4.506, 9.771, 5.849], [3.148, 3.468, 6.201], [2.521, 4.906, 6.798], [5.412, 6.863, 10.379], [8.304, 3.077, 8.935], [5.899, 9.738, 9.826], [10.377, 7.846, 10.205], [2.25, 7.454, 14.298], [4.673, 7.357, 14.083], [3.913, 6.47, 10.909], [8.602, 7.894, 12.102], [6.43, 5.033, 12.366], [4.399, 2.02, 8.094], [7.486, 9.611, 6.04], [5.57, 2.405, 9.239], [3.432, 2.499, 15.658], [5.06, 4.602, 13.101], [7.626, 0.154, 11.907], [7.993, 0.663, 5.899], [10.472, 0.589, 6.284], [8.596, 8.468, 5.626], [7.115, 0.139, 13.556], [7.005, 8.996, 13.802], [9.773, 7.464, 6.182], [3.448, 8.718, 5.138], [9.188, 4.302, 8.311], [4.621, 2.299, 16.794], [3.411, 1.947, 6.796], [7.085, 7.8, 12.719], [0.634, 7.739, 5.292], [1.155, 3.352, 13.472], [2.069, 1.305, 7.455], [4.561, 0.74, 17.248], [2.164, 4.253, 12.546], [7.281, 10.451, 10.31], [9.854, 7.073, 11.517], [6.719, 3.47, 8.664], [2.666, 6.396, 6.09], [0.243, 10.16, 8.679], [8.565, 9.592, 9.731], [6.305, 5.522, 10.801], [0.589, 7.254, 12.54], [9.349, 5.873, 6.109], [6.865, 1.402, 9.709], [3.619, 8.512, 14.489], [0.347, 9.355, 14.353], [8.902, 1.745, 8.177], [4.705, 2.743, 10.54], [9.834, 4.478, 6.823], [9.54, 5.495, 11.318], [9.07, 3.993, 11.742], [8.932, 3.023, 10.459], [1.863, 9.152, 6.978], [10.144, 7.732, 7.759], [6.03, 9.548, 5.267], [9.42, 3.087, 6.018], [0.948, 4.583, 6.972], [9.185, 1.55, 6.577], [3.348, 5.159, 8.155], [0.665, 7.804, 14.084], [7.209, 9.273, 7.603], [2.166, 7.961, 5.864], [10.135, 3.317, 12.758], [9.872, 8.822, 9.015], [7.007, 6.282, 13.31], [1.078, 0.036, 7.339], [4.611, 9.432, 7.447], [5.838, 8.989, 8.401], [5.655, 7.423, 8.79], [6.482, 9.221, 18.299], [10.183, 1.624, 16.399], [1.694, 4.283, 23.81], [0.335, 0.695, 20.245], [5.534, 7.631, 20.233], [4.133, 0.774, 23.86], [10.35, 1.557, 18.374], [0.971, 7.355, 17.557], [1.729, 2.536, 21.853], [1.563, 1.786, 13.414], [1.693, 0.783, 23.806], [6.945, 7.777, 23.811], [3.207, 8.683, 18.854], [5.57, 4.277, 22.337], [0.322, 4.279, 22.334], [8.238, 6.026, 23.434], [3.366, 9.874, 13.741], [9.496, 5.802, 16.464], [0.53, 4.866, 17.422], [0.694, 6.109, 19.236], [9.062, 5.922, 18.629], [4.135, 4.276, 23.861], [5.57, 0.775, 22.338], [9.383, 0.778, 23.862], [3.511, 8.75, 16.105], [1.731, 9.527, 21.852], [3.169, 0.673, 19.797], [9.386, 4.278, 23.86], [5.848, 0.534, 20.142], [0.59, 7.885, 20.188], [9.702, 2.53, 22.044], [6.063, 2.858, 16.39], [8.667, 0.373, 18.414], [8.237, 9.525, 23.436], [9.707, 9.531, 22.047], [4.454, 2.525, 22.047], [7.637, 9.978, 19.812], [1.555, 2.76, 18.571], [6.98, 6.028, 21.851], [9.705, 6.028, 22.041], [0.898, 10.295, 17.879], [2.167, 3.918, 16.713], [6.032, 7.925, 11.498], [7.139, 7.196, 18.575], [8.236, 2.528, 23.437], [4.455, 9.524, 22.044], [6.981, 9.522, 21.853], [6.945, 4.28, 23.807], [1.695, 7.776, 23.804], [8.451, 4.345, 19.684], [1.731, 6.024, 21.848], [1.538, 9.625, 19.65], [8.354, 8.185, 19.738], [4.455, 6.025, 22.044], [0.319, 0.781, 22.337], [8.701, 3.001, 18.358], [5.042, 6.691, 17.787], [4.447, 4.093, 20.367], [4.695, 10.058, 18.806], [3.062, 2.643, 19.89], [9.387, 7.776, 23.857], [6.66, 5.253, 19.258], [0.322, 7.777, 22.332], [5.573, 7.775, 22.337], [2.986, 6.025, 23.433], [2.985, 2.527, 23.435], [4.135, 7.775, 23.861], [4.644, 5.93, 19.656], [2.986, 9.524, 23.435], [6.979, 2.526, 21.854], [6.942, 0.776, 23.807], [2.962, 7.214, 17.282], [8.173, 2.416, 16.101], [8.365, 0.675, 14.472], [5.905, 5.518, 15.659], [2.843, 4.209, 10.054], [10.138, 0.515, 12.722], [2.039, 0.408, 15.627], [3.926, 3.195, 18.0], [5.859, 1.001, 13.815], [3.401, 6.005, 12.94], [8.361, 4.439, 15.701], [4.035, 1.896, 12.89], [10.438, 4.421, 20.227], [7.921, 7.153, 16.712], [2.701, 5.868, 19.0], [9.307, 9.397, 16.411], [1.101, 3.918, 14.975], [7.618, 3.941, 12.461]]}, "structure_after_r2SCAN": {"cell_angstrom": [10.5, 10.5, 29.0], "elements": "O O O Si O Si Si Si O O O O O O Si O Si Si O O O O O O Si O Si O O Si Si Si O Si O O O Si Si O O O O O O O O Si O O O Si O Si O O O O O O Si O Si O Si O Si O Si O Si O O O O O O O Hf O O O O O O Hf Hf Hf O Hf O Hf O O Hf O O O O O O O O O O Hf O O Hf O O O O Hf O Hf Hf O O O O Hf O Hf O O Hf O O O Hf Hf O O Hf Hf Hf Hf O Hf Hf O O Hf Lu O Sr Sr Sr Sr O O Lu O Sr O O O Sr O O", "tags": "10100011111111100111100011000101010111110011101110101110000000100111000011211211212212221111122212121121122211221111222221211221111121222221222111111111111111111", "positions_angstrom": [[10.273, 7.084, 14.75], [4.009, 0.845, 5.734], [3.284, 5.481, 15.534], [4.506, 9.771, 5.849], [3.148, 3.468, 6.201], [2.521, 4.906, 6.798], [5.51, 6.948, 10.408], [8.302, 3.078, 8.911], [5.851, 9.762, 9.805], [10.524, 7.869, 10.194], [2.377, 7.733, 14.501], [4.804, 7.53, 13.939], [4.059, 6.661, 11.066], [8.921, 7.89, 12.197], [6.477, 5.062, 12.271], [4.399, 2.02, 8.094], [7.486, 9.611, 6.04], [5.611, 2.379, 9.184], [3.6, 2.504, 15.299], [5.126, 4.652, 13.036], [7.64, 0.162, 11.788], [7.993, 0.663, 5.899], [10.472, 0.589, 6.284], [8.596, 8.468, 5.626], [7.222, 0.142, 13.426], [7.23, 9.004, 13.744], [9.773, 7.464, 6.182], [3.448, 8.718, 5.138], [9.188, 4.302, 8.311], [4.825, 2.323, 16.391], [3.411, 1.947, 6.796], [7.351, 7.808, 12.659], [0.634, 7.739, 5.292], [1.236, 3.308, 13.255], [2.069, 1.305, 7.455], [4.868, 0.796, 16.876], [2.18, 4.355, 12.454], [7.283, 10.417, 10.223], [10.116, 7.05, 11.519], [6.73, 3.466, 8.609], [2.666, 6.396, 6.09], [0.243, 10.16, 8.679], [8.573, 9.515, 9.709], [6.327, 5.529, 10.712], [0.95, 7.197, 12.464], [9.349, 5.873, 6.109], [6.906, 1.356, 9.578], [3.878, 8.743, 14.423], [0.434, 9.486, 13.987], [8.902, 1.745, 8.177], [4.842, 2.729, 10.53], [9.834, 4.478, 6.823], [9.671, 5.505, 11.293], [9.119, 4.015, 11.683], [8.94, 3.017, 10.425], [1.863, 9.152, 6.978], [10.144, 7.732, 7.759], [6.03, 9.548, 5.267], [9.42, 3.087, 6.018], [0.948, 4.583, 6.972], [9.185, 1.55, 6.577], [3.348, 5.159, 8.155], [0.839, 7.95, 13.94], [7.209, 9.273, 7.603], [2.166, 7.961, 5.864], [10.172, 3.298, 12.664], [9.912, 8.799, 9.018], [7.128, 6.293, 13.189], [1.078, 0.036, 7.339], [4.611, 9.432, 7.447], [5.838, 8.989, 8.401], [5.655, 7.423, 8.79], [6.584, 9.044, 17.844], [10.273, 1.524, 16.061], [1.789, 4.033, 23.344], [0.459, 0.486, 19.806], [5.651, 7.359, 19.766], [4.228, 0.524, 23.394], [10.445, 1.429, 18.019], [1.094, 7.214, 17.194], [1.824, 2.286, 21.387], [1.668, 1.776, 12.992], [1.788, 0.533, 23.34], [7.041, 7.527, 23.344], [3.296, 8.419, 18.493], [5.666, 4.027, 21.87], [0.417, 4.029, 21.868], [8.334, 5.776, 22.968], [3.493, 10.028, 13.621], [9.659, 5.82, 16.154], [0.625, 4.735, 17.072], [0.85, 5.875, 18.856], [9.19, 5.807, 18.296], [4.231, 4.026, 23.394], [5.665, 0.525, 21.872], [9.478, 0.529, 23.396], [3.914, 8.922, 16.06], [1.826, 9.277, 21.386], [3.25, 0.44, 19.256], [9.481, 4.028, 23.394], [5.856, 0.284, 19.67], [0.683, 7.651, 19.76], [9.797, 2.28, 21.578], [6.236, 2.952, 15.978], [8.745, 0.282, 18.042], [8.332, 9.276, 22.97], [9.802, 9.281, 21.58], [4.549, 2.276, 21.581], [7.669, 9.851, 19.37], [1.743, 2.566, 18.119], [7.076, 5.778, 21.385], [9.8, 5.778, 21.575], [0.967, 10.146, 17.442], [2.366, 3.917, 16.449], [6.406, 7.974, 11.363], [7.246, 7.066, 18.23], [8.331, 2.278, 22.971], [4.55, 9.275, 21.578], [7.077, 9.272, 21.387], [7.04, 4.03, 23.341], [1.79, 7.526, 23.338], [8.54, 4.222, 19.286], [1.826, 5.774, 21.382], [1.614, 9.381, 19.172], [8.457, 8.082, 19.335], [4.551, 5.775, 21.578], [0.414, 0.531, 21.871], [8.8, 2.887, 17.964], [5.092, 6.544, 17.319], [4.545, 3.88, 19.951], [4.748, 9.86, 18.194], [3.205, 2.396, 19.472], [9.482, 7.526, 23.391], [6.747, 5.054, 18.731], [0.417, 7.527, 21.866], [5.669, 7.525, 21.871], [3.081, 5.775, 22.966], [3.08, 2.277, 22.969], [4.23, 7.525, 23.395], [4.752, 5.678, 19.132], [3.082, 9.274, 22.968], [7.074, 2.276, 21.388], [7.037, 0.526, 23.341], [3.054, 7.156, 16.785], [8.348, 2.45, 15.734], [8.518, 0.742, 14.194], [6.144, 5.431, 15.413], [3.2, 4.442, 10.199], [10.194, 0.574, 12.329], [1.974, 0.564, 15.304], [4.116, 3.206, 17.604], [5.941, 0.918, 13.793], [3.42, 6.029, 13.194], [8.594, 4.461, 15.314], [4.17, 1.887, 12.788], [10.558, 4.164, 19.776], [8.014, 7.049, 16.367], [2.818, 5.564, 18.343], [9.226, 9.387, 15.981], [1.206, 3.67, 14.809], [7.656, 3.964, 12.376]]}, "run_times": ["melt and quench of 2 cells with the learned potential PET-MAD, 64 runs (161 atoms): 2,335 to 5,266 s each on 4 vCPUs (AMD EPYC, Intel Xeon).", "r²SCAN relaxation, 128 runs (161 atoms): 110 to 1,275 s each on 16 vCPUs (AMD EPYC, Intel Xeon).", "HSE06 single point, 4 runs (161 atoms): 382 to 676 s each on 16 vCPUs (AMD EPYC)."]}